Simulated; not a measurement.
{"formula": "Ir2S3", "space_group": "Pbcn", "property": "barrier to an ion's migration", "of": {"ion": "Ir", "charge": 3, "mechanism": "vacancy", "path": "the easiest"}, "method": {"name": "HSE06 in a supercell, on paths from nudged elastic bands in the learned potential PET-MAD", "program": "The DFT code, with UPET 0.3.1 and ASE 3.30 for the paths", "known_error": "In our tests on 21 barriers of charged defects in insulators, nearly all of them vacancies, HSE06 missed the measured one by 0.16 eV on average and was too low in 17, where r²SCAN missed by 0.13 eV; none of those had a charge of over 2, for which supercells err more; the highest of those barriers is about 2.7 eV."}, "notes": ["The barrier is the least energy, above the lowest form of one isolated vacancy, at which the hops that were found join into an endless path. The energy to make the vacancy, its binding to other defects, and zero-point motion are left out.", "The potential's own figures and the size corrections come from structures that the learned potential PET-MAD relaxed and DFT didn't. The potential was trained on r²SCAN, and has no notion of charge.", "Each energy has its own size correction, for the strain between the defect and its periodic copies, which the potential finds in a cell of 320 atoms. By a sum over point charges, the charge's interaction with its copies makes the barrier too high by about 1.3 eV divided by the static permittivity, which wasn't calculated.", "HSE06 samples the supercell's whole zone with one special k-point.", "For such a defect a potential can be much farther from DFT than for a simple ion in a salt.", "The search follows a limited number of forms and hops, and can miss a lower path.", "Fixed settings of the search for hops, unless a run says otherwise: BFGS relaxes the defect's forms to 0.015 eV/Å or for 150 steps, whichever comes first. Each hop is first relaxed halfway along, in up to 5 of the roomiest ways past the atoms in between. Only hops that may bear on a barrier, and a few more, get a band, by one of those ways. Another way gets one only if its middle lies below that band's top, so a lower way can be missed. A band starts with 5 to 9 images between its ends, and has springs of 1 eV/Å² and the improved tangent. FIRE moves it to 0.3 eV/Å or for 25 steps, and then, with its top image climbing and looser limits for the others, to 0.04 eV/Å or for 80 steps. A band that passes a resting place is split there. A top image that hasn't settled is then moved on its own, by BFGS. A hop is given up if its ends relax to other places, if over 0.12 eV/Å is left on its top image, or if an atom jumps over 2.2 Å between images. In a larger cell BFGS relaxes each form and saddle to 0.01 eV/Å or for 110 steps, with a saddle kept from moving along its unstable mode, or along its band if none is found. It counts as lost there if its fastest atom's distance to one of its 4 nearest neighbours changes by over 0.3 Å. Any band still running 120 minutes into the search is stopped, and so is any relaxation at 180 minutes.", "Fixed settings of the denser bands in PET-MAD: up to 12 hops that still have no saddle, and may decide the easiest path or the barrier that was asked for, get such bands from two starts, and keep the lower. Those have 7 to 35 images between their ends, whatever number the run has set, and springs of 5 eV/Å². FIRE moves them whole for up to 250 steps, and only then do their top images climb, by BFGS. They are given up 220 minutes into the search, and in this potential the search's other two limits on time are 180 minutes longer than usual.", "Fixed settings of DFT's correction of a hop: it takes up to 10 quasi-Newton steps, which start from the potential's force constants and move no atom over 0.2 Å. They end once the next is predicted to change the energy by under 0.02 eV, or 0.06 after the last that is allowed, and that change is added. A saddle whose first forces reach 0.15 eV/Å (rms) is also tested by a step off it, if any step is left. HSE06 takes its own such steps after the semilocal functional's, from that one's geometry and force constants wherever it has settled the cell.", "The values leave out spin–orbit coupling."], "values": {"barrier_eV": 3.51, "path_crosses_the_crystal": "along b", "hops_calculated_in_DFT": [{"between": "two Ir sites", "length_Å": 3.86, "direction": "in the ab plane", "saddle_above_the_lowest_form_eV": 3.51}], "neighbours_of_the_moving_ion": {"at_the_limiting_saddle": "4 S at 2.20 to 2.35 Å and 2 Ir at 3.09 to 3.26 Å", "nearest_other_atom_there": "S at 3.11 Å", "nearest_S_there_had_they_not_moved": "2.03 to 2.35 Å", "nearest_S_when_it_is_on_its_lattice_site": "6 at 2.31 to 2.42 Å"}, "size_correction_in_the_barrier_eV": -0.04, "by_the_learned_potential_alone": {"barrier_eV": 2.81, "energies_along_the_limiting_hop_without_size_correction_eV": [0.0, 0.74, 2.13, 2.8, 2.34, 2.85, 2.7, 1.73, 0.02], "limiting_hop_bows_by_Å": 0.7}}, "structure": {"cell": {"a": 8.502, "b": 6.027, "c": 6.167}, "sites": [["Ir", "8d", 0.1078, 0.2493, 0.0297], ["S", "4c", 0, 0.5452, 0.25], ["S", "8d", 0.1502, 0.1093, 0.391]], "relaxed_in": "r²SCAN", "starting_structure": "a calculated one from the Materials Project"}, "ground_state": {"method": "r²SCAN", "program": "dft", "energy_above_hull_meV_per_atom": 0, "magnetic_order": "none"}, "notes_on_the_results": {"notes": ["The supercell has 80 atoms and repeats every 12.1 Å, with the crystal's lattice held. The vacancy is made by removing Ir³⁺, against a uniform background charge, so no polaron goes with it. A real vacancy may take a lower charge than that. The lattice is r²SCAN's, and HSE06's own could give another barrier. The potential has no notion of charge, so its own energies may be those of another charge.", "In the potential, and before any correction for the cell's size, the limiting hop has a resting place on the way, 0.51 eV below the saddle.", "For comparison, r²SCAN by the DFT code puts the limiting saddle 3.24 eV above the same form of the vacancy, with the same correction for the cell's size, where HSE06 has 3.51.", "The supercell's net moment is 0.0 μB with the vacancy at rest, and 2.0 at the saddle, where the moving Ir has 0.7. Each was started from one pattern of spins, and other states of the spins or orbitals, which weren't searched, could shift the barrier.", "On the vacancy as r²SCAN had relaxed it, HSE06 found forces of 0.20 eV/Å (rms), and took 1 step, which moved atoms by up to 0.03 Å. On the saddle as r²SCAN had relaxed it, HSE06 found forces of 0.22 eV/Å (rms), and took 4 steps, which moved atoms by up to 0.10 Å.", "Of 9 candidate hops, the potential has a finished band for 8. With no correction for the cell's size, it has the limiting hop's top at 2.85 eV. The lowest hops that this calculation left to the potential are one of 3.92 Å in the ac plane, with its top at 3.46 eV; one of 3.28 Å along ⟨102⟩, at 3.98 eV; one of 3.54 Å, at 4.40 eV. Those with no finished band include one of 3.91 Å in the ac plane, whose roughly relaxed middle lies at 2.93 eV.", "HSE06's barrier was sought only for the easiest path. In the semilocal functional, the easiest path takes 3.24 eV, and joining hops into one network in all three directions takes 3.50 eV, by a calculation that rests partly on structures which only the potential relaxed.", "In the supercell the potential has 2.85 eV for the saddle that limits its own easiest path, and on the same structures, with no atom moved, a second potential, PET-OMat, has 2.88 eV.", "The remaining notes are on the crystal's structure and ground state.", "At its size, the gap in r²SCAN is typically 20 to 40% too narrow, by our tests, and can be under half the real one."]}, "run_times": {"this_property": ["HSE06 single point, 9 runs: from 13 s (20 atoms, 18 k-points) to 3.0 min (79 atoms, 1 k-point, spin-polarised, charged cell) on 16 vCPUs (AMD EPYC), summing to 21 min.", "r²SCAN single point (20 atoms, 18 k-points): 8 s on 4 vCPUs (AMD EPYC).", "r²SCAN single point, 10 runs (79 atoms, 1 k-point, spin-polarised, charged cell): 17 to 35 s each on 16 vCPUs, summing to 3.8 min.", "The learned potential PET-MAD, relaxations and nudged elastic bands for a vacancy's hops, then single points of the smaller cell in PET-OMat (79 atoms, at least 8 paths, minima and saddles relaxed again with 319 atoms): 41 min on 16 vCPUs (AMD EPYC).", "The learned potential PET-MAD, finite-difference Hessian to precondition DFT's steps, 2 runs (79 atoms): 68 to 78 s each on 4 vCPUs (AMD EPYC).", "Together these used 18 vCPU-hours."]}}